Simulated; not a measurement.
{"formula": "KRhF6", "space_group": "R-3", "property": "infrared spectrum", "method": {"name": "r²SCAN, from the harmonic vibrations at Γ and the Born charges, with those charges from Berry phases, and with the electronic permittivity in HSE06", "program": "dft", "known_error": "In our tests of r²SCAN on 200 measured infrared and Raman lines of 41 crystals, half of the frequencies were within 1.6% and nine in ten within 7%, soft ones worst, but no intensity was compared with a measurement; none of those tests was on a magnet."}, "notes": ["In our tests HSE06's electronic permittivity was 5% below the measured one in MnO, and 7 to 25% below PBEsol+U's in four oxides.", "By symmetry, the optical modes are 3Ag + 3Eg, seen in Raman spectra alone; and 4Au + 4Eu, seen in infrared spectra alone.", "Only a few kinds of bond are examined in naming a mode's motion, so it may also stretch others.", "The magnetic order has less symmetry than the atoms, and the modes are averaged over its domains, so any splitting that it causes is left out.", "The lines are at their harmonic, transverse frequencies. Stability away from Γ wasn't calculated. Intensities are areas, averaged over directions and for a mole of the formula as it's written. A relative one has the largest as 100, and is null where symmetry forbids the line. Brackets give the direction of the field that is absorbed. Only the main shares of the kinetic energy are given.", "The remaining notes are on the crystal's structure and ground state.", "r²SCAN can choose the wrong magnetic order, or give one to a crystal that really has none."], "caution": "The crystal's structure or ground state is in some doubt; see the notes after the results.", "values": {"infrared_active_lines": 8, "strongest_line_cm-1": 640, "its_intensity_km_per_mol": 828, "total_intensity_km_per_mol": 1576, "highest_polar_longitudinal_frequency_cm-1": 698, "lines": [{"frequency_cm-1": 72, "symmetry": "Ag", "relative_intensity": null, "raman_active": true, "kinetic_energy": "F 100%", "motion": "turns RhF₆ groups"}, {"frequency_cm-1": 93, "symmetry": "Eg", "relative_intensity": null, "raman_active": true, "kinetic_energy": "F 100%", "motion": "turns RhF₆ groups"}, {"frequency_cm-1": 98, "symmetry": "Eu (⊥ c)", "relative_intensity": 13, "raman_active": false, "kinetic_energy": "K 84%"}, {"frequency_cm-1": 112, "symmetry": "Au (∥ c)", "relative_intensity": 9, "raman_active": false, "kinetic_energy": "K 85%"}, {"frequency_cm-1": 211, "symmetry": "Au (∥ c)", "relative_intensity": 0, "raman_active": false, "kinetic_energy": "F 100%", "motion": "bends RhF₆ groups"}, {"frequency_cm-1": 233, "symmetry": "Eu (⊥ c)", "relative_intensity": 1, "raman_active": false, "kinetic_energy": "F 97%", "motion": "bends RhF₆ groups"}, {"frequency_cm-1": 240, "symmetry": "Ag", "relative_intensity": null, "raman_active": true, "kinetic_energy": "F 100%", "motion": "bends RhF₆ groups"}, {"frequency_cm-1": 252, "symmetry": "Eg", "relative_intensity": null, "raman_active": true, "kinetic_energy": "F 100%", "motion": "bends RhF₆ groups"}, {"frequency_cm-1": 277, "symmetry": "Eu (⊥ c)", "relative_intensity": 6, "raman_active": false, "kinetic_energy": "F 78%, Rh 22%", "motion": "bends RhF₆ groups"}, {"frequency_cm-1": 304, "symmetry": "Au (∥ c)", "relative_intensity": 4, "raman_active": false, "kinetic_energy": "F 76%, Rh 24%", "motion": "bends RhF₆ groups"}, {"frequency_cm-1": 481, "symmetry": "Eg", "relative_intensity": null, "raman_active": true, "kinetic_energy": "F 100%", "motion": "stretches Rh–F antisymmetrically"}, {"frequency_cm-1": 627, "symmetry": "Ag", "relative_intensity": null, "raman_active": true, "kinetic_energy": "F 100%", "motion": "stretches Rh–F symmetrically"}, {"frequency_cm-1": 635, "symmetry": "Au (∥ c)", "relative_intensity": 58, "raman_active": false, "kinetic_energy": "F 70%, Rh 30%", "motion": "stretches Rh–F antisymmetrically"}, {"frequency_cm-1": 640, "symmetry": "Eu (⊥ c)", "relative_intensity": 100, "raman_active": false, "kinetic_energy": "F 71%, Rh 29%", "motion": "stretches Rh–F antisymmetrically"}]}, "structure": {"cell": {"a": 7.405, "c": 7.244}, "sites": [["K", "3a", 0, 0, 0], ["Rh", "3b", 0, 0, 0.5], ["F", "18f", 0.0639, 0.2288, 0.651]], "relaxed_in": "r²SCAN", "starting_structure": "a calculated one from the Materials Project"}, "ground_state": {"method": "r²SCAN", "program": "dft", "energy_above_hull_meV_per_atom": 0, "magnetic_order": "antiferromagnetic"}, "notes_on_the_results": {"notes": ["The Born charges, as means over directions and each element's atoms, are 1.35 for K, 3.88 for Rh and −0.87 for F. A line's dipole needn't follow from the mean Born charges, since their principal values run from −1.69 to −0.44 for F.", "The remaining notes are on the crystal's structure and ground state.", "In its magnetic order, a distortion strains the crystal by up to 1.1% and shifts atoms by up to 0.03 Å, which is averaged out in the structure that is given.", "Without a U, the gap in r²SCAN of a compound with moments on an open d shell can be several times too narrow.", "The ground state leaves out spin–orbit coupling, which is strong on Rh, and can change or remove the moments, and with them the order and any gap."]}, "run_times": {"this_property": ["r²SCAN finite-difference Γ-point phonons with their ground state (16 atoms, 180 k-points, spin-polarised): 9.8 min on 16 vCPUs (AMD EPYC).", "r²SCAN single point with Berry-phase polarisation, 25 runs (16 atoms, 240 k-points, spin-polarised): 18 to 60 s each on 16 vCPUs (AMD EPYC), summing to 20 min.", "HSE06 single point (16 atoms, 45 k-points, spin-polarised): 50 s on 16 vCPUs (AMD EPYC).", "HSE06 DFPT permittivity and Born charges with their ground state (16 atoms, 45 k-points, further k-points of its own for the field's response, spin-polarised): 4.2 min on 32 vCPUs (AMD EPYC).", "Together these used 10 vCPU-hours."]}}